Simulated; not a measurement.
{"material": "amorphous Ga₁O₁.₂₉N₀.₁₄ on 4H-SiC", "family": "amorphous insulators on GaN and silicon carbide", "design": {"channel": "4H-SiC", "host": "Ga", "guest": null, "share": 0.3, "nitrogen": 0.1}, "what": "one periodic stack of amorphous Ga₁O₁.₂₉N₀.₁₄ and 4H-SiC(0001), with two interfaces", "formula": "Ga48C120H24N8O72Si120", "method": "Quenched from the melt with the learned potential PET-MAD, and partly relaxed in r²SCAN with the channel's inner planes held. The barriers use this stack's line-up, HSE06 edges for the channel, and dielectric-dependent PBE0 edges for the vibrating glass. The channel is two mirrored halves, whose backs are capped with hydrogen and face each other across a gap.", "check_against_measurements": {"summary": "Barriers for holes were compared with 18 photoemission values from three groups, mostly of simple oxides on GaN. A change of insulator within one group's values was 0.63 eV off, against 1.03 eV for predicting no change, but among the metal oxides alone it was hardly better than predicting no change. Barriers for electrons failed the same check (1.6 eV off, no better than no change), and oxynitrides, the interface's own dipole and the other properties are unchecked.", "properties": {"barrier for holes": {"bar": "missed, with an error in a change of 0.63 eV, where 0.5 was allowed and predicting no change gives 1.03", "least_change_taken_as_resolved": "0.65 eV"}}, "failed": {"barrier for electrons": "an error in a change of 1.63 eV, against a bar of 0.50 and 1.60 for predicting no change"}}, "known_limit": "Against 12 measured cases on GaN and SiC, ten of this method's conduction edges were within about 0.8 eV, as often high as low. MgO's was about 3 eV too low, and that of an oxide of Al and Ti 1.5 eV too high. So a change in the barrier for electrons between insulators was no better than predicting none.", "caveats": ["By our own rule, a cell is partly crystallised if its cations' strongest Bragg peak is over half a perfect crystal's. Glassy ones have 0.15 to 0.4 of it, and some lie between.", "The hybrid's gaps of these glasses can miss those of real films by about 2 eV either way. Silica's is 9.9 eV against a measured 8.9 (Afanas'ev and Stesmans, 2000), and MgO's barriers on GaN are 2.3 eV for holes and 0.1 for electrons, against a measured 1.2 and 2.8 (Supardan and colleagues, 2019)."], "quench_ps": 14.4, "partly_crystallised": false, "strongest_bragg_peak_of_the_cations": 0.432, "barriers_ev": {"electrons": -1.016, "holes": 2.173}, "r2scan_gap_at_one_k_point_ev": 1.389, "largest_force_left_ev_angstrom": 0.056, "structure_from_learned_potential": {"lattice_angstrom": [[9.228, 5.328, 0.0], [-9.228, 5.328, 0.0], [0.0, 0.0, 44.895]], "sites_fractional": [["Si", 0.9991, 0.4996, 0.6091], ["Si", 0.1633, 0.8316, 0.6111], ["Si", 0.9997, 0.0019, 0.6101], ["Si", 0.1646, 0.3319, 0.6104], ["Si", 0.3313, 0.6681, 0.6102], ["Si", 0.3327, 0.1687, 0.6105], ["Si", 0.5023, 0.5009, 0.6109], ["Si", 0.666, 0.8347, 0.6086], ["Si", 0.4999, 0.9977, 0.6115], ["Si", 0.6659, 0.3349, 0.6109], ["Si", 0.834, 0.6689, 0.6121], ["Si", 0.8339, 0.1665, 0.6104], ["C", 0.1651, 0.6666, 0.596], ["C", 0.3324, 0.0001, 0.5977], ["C", 0.1663, 0.1671, 0.5962], ["C", 0.3331, 0.5, 0.5976], ["C", 0.4983, 0.8324, 0.5957], ["C", 0.4998, 0.3335, 0.5964], ["C", 0.6673, 0.6673, 0.5965], ["C", 0.8336, 0.0014, 0.5959], ["C", 0.6667, 0.1674, 0.5975], ["C", 0.8327, 0.5013, 0.5968], ["C", 0.999, 0.8348, 0.5969], ["C", 0.9994, 0.3331, 0.5961], ["Si", 0.1664, 0.6669, 0.5542], ["Si", 0.3331, 1.0, 0.5551], ["Si", 0.1666, 0.1666, 0.5543], ["Si", 0.3334, 0.5, 0.5548], ["Si", 0.4994, 0.8331, 0.5541], ["Si", 0.5, 0.3333, 0.5545], ["Si", 0.6669, 0.6665, 0.5545], ["Si", 0.8335, 0.0003, 0.5541], ["Si", 0.6666, 0.1668, 0.5549], ["Si", 0.833, 0.5004, 0.5546], ["Si", 0.9996, 0.8334, 0.5547], ["Si", 0.9998, 0.3331, 0.5542], ["C", 0.1667, 0.5, 0.5404], ["C", 0.3333, 0.8333, 0.5404], ["C", 0.1667, 1.0, 0.5404], ["C", 0.3333, 0.3333, 0.5404], ["C", 0.5, 0.6667, 0.5404], ["C", 0.5, 0.1667, 0.5404], ["C", 0.6667, 0.5, 0.5404], ["C", 0.8333, 0.8333, 0.5404], ["C", 0.6667, 1.0, 0.5404], ["C", 0.8333, 0.3333, 0.5404], ["C", 0.0, 0.6667, 0.5404], ["C", 0.0, 0.1667, 0.5404], ["Si", 0.1667, 0.5, 0.4982], ["Si", 0.3333, 0.8333, 0.4982], ["Si", 0.1667, 1.0, 0.4982], ["Si", 0.3333, 0.3333, 0.4982], ["Si", 0.5, 0.6667, 0.4982], ["Si", 0.5, 0.1667, 0.4982], ["Si", 0.6667, 0.5, 0.4982], ["Si", 0.8333, 0.8333, 0.4982], ["Si", 0.6667, 1.0, 0.4982], ["Si", 0.8333, 0.3333, 0.4982], ["Si", 0.0, 0.6667, 0.4982], ["Si", 0.0, 0.1667, 0.4982], ["C", 0.1667, 0.6667, 0.4842], ["C", 0.3333, 0.0, 0.4842], ["C", 0.1667, 0.1667, 0.4842], ["C", 0.3333, 0.5, 0.4842], ["C", 0.5, 0.8333, 0.4842], ["C", 0.5, 0.3333, 0.4842], ["C", 0.6667, 0.6667, 0.4842], ["C", 0.8333, 0.0, 0.4842], ["C", 0.6667, 0.1667, 0.4842], ["C", 0.8333, 0.5, 0.4842], ["C", 0.0, 0.8333, 0.4842], ["C", 0.0, 0.3333, 0.4842], ["Si", 0.1667, 0.6667, 0.4421], ["Si", 0.3333, 0.0, 0.4421], ["Si", 0.1667, 0.1667, 0.4421], ["Si", 0.3333, 0.5, 0.4421], ["Si", 0.5, 0.8333, 0.4421], ["Si", 0.5, 0.3333, 0.4421], ["Si", 0.6667, 0.6667, 0.4421], ["Si", 0.8333, 0.0, 0.4421], ["Si", 0.6667, 0.1667, 0.4421], ["Si", 0.8333, 0.5, 0.4421], ["Si", 0.0, 0.8333, 0.4421], ["Si", 0.0, 0.3333, 0.4421], ["C", 1.0, 0.5, 0.4283], ["C", 0.1667, 0.8333, 0.4283], ["C", 0.0, 0.0, 0.4283], ["C", 0.1667, 0.3333, 0.4283], ["C", 0.3333, 0.6667, 0.4283], ["C", 0.3333, 0.1667, 0.4283], ["C", 0.5, 0.5, 0.4283], ["C", 0.6667, 0.8333, 0.4283], ["C", 0.5, 1.0, 0.4283], ["C", 0.6667, 0.3333, 0.4283], ["C", 0.8333, 0.6667, 0.4283], ["C", 0.8333, 0.1667, 0.4283], ["Si", 1.0, 0.5, 0.3861], ["Si", 0.1667, 0.8333, 0.3861], ["Si", 0.0, 0.0, 0.3861], ["Si", 0.1667, 0.3333, 0.3861], ["Si", 0.3333, 0.6667, 0.3861], ["Si", 0.3333, 0.1667, 0.3861], ["Si", 0.5, 0.5, 0.3861], ["Si", 0.6667, 0.8333, 0.3861], ["Si", 0.5, 1.0, 0.3861], ["Si", 0.6667, 0.3333, 0.3861], ["Si", 0.8333, 0.6667, 0.3861], ["Si", 0.8333, 0.1667, 0.3861], ["C", 0.1667, 0.6667, 0.372], ["C", 0.3333, 0.0, 0.372], ["C", 0.1667, 0.1667, 0.372], ["C", 0.3333, 0.5, 0.372], ["C", 0.5, 0.8333, 0.372], ["C", 0.5, 0.3333, 0.372], ["C", 0.6667, 0.6667, 0.372], ["C", 0.8333, 0.0, 0.372], ["C", 0.6667, 0.1667, 0.372], ["C", 0.8333, 0.5, 0.372], ["C", 0.0, 0.8333, 0.372], ["C", 0.0, 0.3333, 0.372], ["H", 0.1667, 0.6667, 0.3482], ["H", 0.3333, 0.0, 0.3482], ["H", 0.1667, 0.1667, 0.3482], ["H", 0.3333, 0.5, 0.3482], ["H", 0.5, 0.8333, 0.3482], ["H", 0.5, 0.3333, 0.3482], ["H", 0.6667, 0.6667, 0.3482], ["H", 0.8333, 0.0, 0.3482], ["H", 0.6667, 0.1667, 0.3482], ["H", 0.8333, 0.5, 0.3482], ["H", 0.0, 0.8333, 0.3482], ["H", 0.0, 0.3333, 0.3482], ["Si", 0.0022, 0.4996, 1.0], ["Si", 0.1666, 0.8374, 0.9991], ["Si", 0.0022, 0.0025, 1.0], ["Si", 0.1673, 0.3342, 0.9996], ["Si", 0.3334, 0.6692, 0.0], ["Si", 0.3342, 0.1702, 0.9994], ["Si", 0.5014, 0.5021, 0.9994], ["Si", 0.6692, 0.8367, 0.9999], ["Si", 0.4986, 0.0031, 0.9998], ["Si", 0.6659, 0.3336, 0.9994], ["Si", 0.8367, 0.6676, 0.0011], ["Si", 0.833, 0.1688, 0.9995], ["C", 0.1665, 0.6701, 0.0132], ["C", 0.3324, 0.0024, 0.0136], ["C", 0.168, 0.1684, 0.0137], ["C", 0.3344, 0.5012, 0.0136], ["C", 0.5011, 0.837, 0.0138], ["C", 0.4999, 0.3354, 0.0134], ["C", 0.6682, 0.6676, 0.0138], ["C", 0.8359, 0.002, 0.0137], ["C", 0.6649, 0.1672, 0.0141], ["C", 0.8342, 0.4996, 0.014], ["C", 0.0011, 0.8359, 0.0142], ["C", 0.0024, 0.3346, 0.0142], ["Si", 0.1666, 0.6674, 0.0557], ["Si", 0.3332, 0.0004, 0.0559], ["Si", 0.1669, 0.167, 0.0559], ["Si", 0.3335, 0.5, 0.0558], ["Si", 0.5004, 0.8344, 0.0558], ["Si", 0.4999, 0.3337, 0.0558], ["Si", 0.6667, 0.6666, 0.0559], ["Si", 0.8338, 0.0003, 0.0558], ["Si", 0.6663, 0.1666, 0.0559], ["Si", 0.8333, 0.4994, 0.056], ["Si", 0.0003, 0.8339, 0.0562], ["Si", 0.0005, 0.3336, 0.0559], ["C", 0.1667, 0.5, 0.07], ["C", 0.3333, 0.8333, 0.07], ["C", 0.1667, 1.0, 0.07], ["C", 0.3333, 0.3333, 0.07], ["C", 0.5, 0.6667, 0.07], ["C", 0.5, 0.1667, 0.07], ["C", 0.6667, 0.5, 0.07], ["C", 0.8333, 0.8333, 0.07], ["C", 0.6667, 1.0, 0.07], ["C", 0.8333, 0.3333, 0.07], ["C", 0.0, 0.6667, 0.07], ["C", 0.0, 0.1667, 0.07], ["Si", 0.1667, 0.5, 0.1122], ["Si", 0.3333, 0.8333, 0.1122], ["Si", 0.1667, 1.0, 0.1122], ["Si", 0.3333, 0.3333, 0.1122], ["Si", 0.5, 0.6667, 0.1122], ["Si", 0.5, 0.1667, 0.1122], ["Si", 0.6667, 0.5, 0.1122], ["Si", 0.8333, 0.8333, 0.1122], ["Si", 0.6667, 1.0, 0.1122], ["Si", 0.8333, 0.3333, 0.1122], ["Si", 0.0, 0.6667, 0.1122], ["Si", 0.0, 0.1667, 0.1122], ["C", 0.1667, 0.6667, 0.1262], ["C", 0.3333, 0.0, 0.1262], ["C", 0.1667, 0.1667, 0.1262], ["C", 0.3333, 0.5, 0.1262], ["C", 0.5, 0.8333, 0.1262], ["C", 0.5, 0.3333, 0.1262], ["C", 0.6667, 0.6667, 0.1262], ["C", 0.8333, 0.0, 0.1262], ["C", 0.6667, 0.1667, 0.1262], ["C", 0.8333, 0.5, 0.1262], ["C", 0.0, 0.8333, 0.1262], ["C", 0.0, 0.3333, 0.1262], ["Si", 0.1667, 0.6667, 0.1683], ["Si", 0.3333, 0.0, 0.1683], ["Si", 0.1667, 0.1667, 0.1683], ["Si", 0.3333, 0.5, 0.1683], ["Si", 0.5, 0.8333, 0.1683], ["Si", 0.5, 0.3333, 0.1683], ["Si", 0.6667, 0.6667, 0.1683], ["Si", 0.8333, 0.0, 0.1683], ["Si", 0.6667, 0.1667, 0.1683], ["Si", 0.8333, 0.5, 0.1683], ["Si", 0.0, 0.8333, 0.1683], ["Si", 0.0, 0.3333, 0.1683], ["C", 1.0, 0.5, 0.1822], ["C", 0.1667, 0.8333, 0.1822], ["C", 0.0, 0.0, 0.1822], ["C", 0.1667, 0.3333, 0.1822], ["C", 0.3333, 0.6667, 0.1822], ["C", 0.3333, 0.1667, 0.1822], ["C", 0.5, 0.5, 0.1822], ["C", 0.6667, 0.8333, 0.1822], ["C", 0.5, 1.0, 0.1822], ["C", 0.6667, 0.3333, 0.1822], ["C", 0.8333, 0.6667, 0.1822], ["C", 0.8333, 0.1667, 0.1822], ["Si", 1.0, 0.5, 0.2243], ["Si", 0.1667, 0.8333, 0.2243], ["Si", 0.0, 0.0, 0.2243], ["Si", 0.1667, 0.3333, 0.2243], ["Si", 0.3333, 0.6667, 0.2243], ["Si", 0.3333, 0.1667, 0.2243], ["Si", 0.5, 0.5, 0.2243], ["Si", 0.6667, 0.8333, 0.2243], ["Si", 0.5, 1.0, 0.2243], ["Si", 0.6667, 0.3333, 0.2243], ["Si", 0.8333, 0.6667, 0.2243], ["Si", 0.8333, 0.1667, 0.2243], ["C", 0.1667, 0.6667, 0.2384], ["C", 0.3333, 0.0, 0.2384], ["C", 0.1667, 0.1667, 0.2384], ["C", 0.3333, 0.5, 0.2384], ["C", 0.5, 0.8333, 0.2384], ["C", 0.5, 0.3333, 0.2384], ["C", 0.6667, 0.6667, 0.2384], ["C", 0.8333, 0.0, 0.2384], ["C", 0.6667, 0.1667, 0.2384], ["C", 0.8333, 0.5, 0.2384], ["C", 0.0, 0.8333, 0.2384], ["C", 0.0, 0.3333, 0.2384], ["H", 0.1667, 0.6667, 0.2622], ["H", 0.3333, 0.0, 0.2622], ["H", 0.1667, 0.1667, 0.2622], ["H", 0.3333, 0.5, 0.2622], ["H", 0.5, 0.8333, 0.2622], ["H", 0.5, 0.3333, 0.2622], ["H", 0.6667, 0.6667, 0.2622], ["H", 0.8333, 0.0, 0.2622], ["H", 0.6667, 0.1667, 0.2622], ["H", 0.8333, 0.5, 0.2622], ["H", 0.0, 0.8333, 0.2622], ["H", 0.0, 0.3333, 0.2622], ["Ga", 0.4876, 0.8369, 0.6719], ["O", 0.8458, 0.3454, 0.6931], ["Ga", 0.5466, 0.3857, 0.9353], ["O", 0.1572, 0.6204, 0.7534], ["Ga", 0.3203, 0.3626, 0.7674], ["O", 0.1649, 0.1809, 0.7534], ["O", 0.342, 0.5387, 0.8555], ["O", 0.8371, 0.5214, 0.8653], ["O", 0.4836, 0.6973, 0.9082], ["O", 0.6572, 0.6582, 0.8655], ["O", 0.5197, 0.859, 0.8543], ["O", 0.0006, 0.0119, 0.6472], ["Ga", 0.8455, 0.0299, 0.9033], ["O", 0.4196, 0.38, 0.9031], ["O", 0.0033, 0.6486, 0.6943], ["Ga", 0.9826, 0.3059, 0.939], ["Ga", 0.6638, 0.6747, 0.6717], ["Ga", 0.5688, 0.1979, 0.8275], ["O", 0.1492, 0.3186, 0.6471], ["Ga", 0.6806, 0.8325, 0.847], ["O", 0.327, 0.8299, 0.6945], ["O", 0.9922, 0.3425, 0.7504], ["O", 0.229, 0.0722, 0.9114], ["O", 0.7129, 0.7574, 0.812], ["O", 0.6989, 0.6036, 0.7663], ["Ga", 0.3723, 0.201, 0.8835], ["O", 0.6637, 0.3454, 0.6477], ["Ga", 0.3229, 0.001, 0.9406], ["O", 0.3066, 0.0059, 0.7438], ["O", 0.4293, 0.0959, 0.8568], ["O", 0.5553, 0.2355, 0.9056], ["N", 0.991, 0.6209, 0.8017], ["Ga", 0.741, 0.3437, 0.8859], ["Ga", 0.8509, 0.9242, 0.7874], ["O", 0.1653, 0.8564, 0.9622], ["O", 0.938, 0.3497, 0.8179], ["Ga", 0.1703, 0.1723, 0.6736], ["N", 0.5146, 0.6934, 0.6947], ["O", 0.0013, 0.4934, 0.9632], ["O", 0.525, 0.0939, 0.7931], ["Ga", 0.9959, 0.1789, 0.7387], ["O", 0.5156, 0.5019, 0.6475], ["O", 0.2049, 0.9837, 0.8043], ["O", 0.3311, 0.1871, 0.6471], ["Ga", 0.8626, 0.4725, 0.8273], ["O", 0.6428, 0.1594, 0.7423], ["N", 0.8163, 0.8404, 0.6955], ["Ga", 0.4785, 0.1551, 0.7581], ["O", 0.003, 0.1763, 0.6956], ["O", 0.3384, 0.6698, 0.9643], ["O", 0.4805, 0.3249, 0.7521], ["Ga", 0.4753, 0.5586, 0.8856], ["O", 0.1588, 0.3214, 0.9628], ["Ga", 0.6296, 0.5541, 0.8045], ["O", 0.6652, 0.828, 0.964], ["O", 0.0167, 0.0013, 0.9626], ["Ga", 0.8263, 0.5015, 0.6714], ["O", 0.3248, 0.6783, 0.6467], ["Ga", 0.9785, 0.8206, 0.6792], ["Ga", 0.909, 0.6704, 0.7686], ["Ga", 0.8592, 0.1534, 0.8312], ["O", 0.0066, 0.7342, 0.9092], ["O", 0.8485, 0.8528, 0.9101], ["O", 0.9982, 0.4924, 0.6463], ["O", 0.3438, 0.9115, 0.9051], ["Ga", 0.6684, 0.1713, 0.701], ["Ga", 0.6689, 0.1611, 0.9428], ["Ga", 0.0772, 0.4715, 0.7863], ["O", 0.5037, 0.5085, 0.962], ["O", 0.7221, 0.5258, 0.9159], ["O", 0.8153, 0.0167, 0.7508], ["O", 0.505, 0.9871, 0.6471], ["Ga", 0.1668, 0.8391, 0.8849], ["O", 0.655, 0.4821, 0.6962], ["Ga", 0.3532, 0.6858, 0.7616], ["Ga", 0.0094, 0.4992, 0.7254], ["Ga", 0.1183, 0.7938, 0.8214], ["O", 0.3322, 0.1726, 0.962], ["O", 0.4931, 0.1703, 0.6945], ["O", 0.7154, 0.2104, 0.8535], ["Ga", 0.834, 0.002, 0.6716], ["O", 0.728, 0.0103, 0.8052], ["O", 0.8492, 0.1659, 0.6473], ["Ga", 0.0025, 0.3337, 0.6705], ["O", 0.6696, 0.8425, 0.6452], ["Ga", 0.5182, 0.9994, 0.8816], ["O", 0.0628, 0.8802, 0.8546], ["O", 0.3565, 0.5222, 0.7449], ["Ga", 0.3175, 0.9948, 0.7014], ["N", 0.6644, 0.3362, 0.9609], ["O", 0.3299, 0.3351, 0.6935], ["O", 0.3076, 0.6729, 0.8015], ["Ga", 0.4911, 0.3314, 0.6726], ["O", 0.1467, 0.8138, 0.6472], ["O", 0.2064, 0.7475, 0.8528], ["Ga", 0.6489, 0.0301, 0.7705], ["O", 0.8219, 0.0096, 0.8614], ["O", 0.1493, 0.9968, 0.6923], ["Ga", 0.8459, 0.4964, 0.9432], ["Ga", 0.4996, 0.6862, 0.9467], ["O", 0.2579, 0.2248, 0.8509], ["O", 0.6704, 0.9992, 0.6945], ["Ga", 0.1717, 0.6786, 0.6717], ["Ga", 0.343, 0.5143, 0.7026], ["O", 0.6659, 0.399, 0.8161], ["Ga", 0.347, 0.7071, 0.8407], ["N", 0.8274, 0.173, 0.9627], ["N", 0.0235, 0.1983, 0.9109], ["O", 0.4894, 0.0176, 0.9623], ["Ga", 0.147, 0.1677, 0.9358], ["O", 0.9873, 0.0783, 0.8136], ["O", 0.8529, 0.5087, 0.7437], ["O", 0.859, 0.669, 0.9644], ["O", 0.4355, 0.4322, 0.8035], ["O", 0.1807, 0.3736, 0.796], ["Ga", 0.2832, 0.3872, 0.8296], ["Ga", 0.1219, 0.0517, 0.8333], ["Ga", 0.149, 0.9987, 0.7636], ["Ga", 0.9637, 0.8326, 0.9398], ["O", 0.1514, 0.5001, 0.6943], ["O", 0.8685, 0.3707, 0.9157], ["N", 0.8312, 0.668, 0.6507], ["Ga", 0.6607, 0.4673, 0.7372], ["Ga", 0.6707, 0.8457, 0.7221], ["O", 0.5369, 0.8415, 0.7533], ["Ga", 0.819, 0.6757, 0.8882], ["O", 0.6697, 0.0505, 0.9086], ["N", 0.9585, 0.8608, 0.7643]]}, "structure_after_r2scan": {"lattice_angstrom": [[9.228, 5.328, 0.0], [-9.228, 5.328, 0.0], [0.0, 0.0, 44.895]], "sites_fractional": [["Si", 0.9989, 0.498, 0.6091], ["Si", 0.1629, 0.8303, 0.6111], ["Si", 0.9995, 0.0003, 0.6099], ["Si", 0.1644, 0.3305, 0.6104], ["Si", 0.3309, 0.6668, 0.6101], ["Si", 0.3325, 0.1676, 0.6105], ["Si", 0.5017, 0.4995, 0.6108], ["Si", 0.6656, 0.8332, 0.6086], ["Si", 0.4996, 0.9965, 0.6116], ["Si", 0.6654, 0.3333, 0.6109], ["Si", 0.8336, 0.6673, 0.6119], ["Si", 0.8334, 0.165, 0.6103], ["C", 0.1647, 0.6654, 0.5961], ["C", 0.3322, 0.999, 0.5979], ["C", 0.166, 0.1659, 0.5963], ["C", 0.3327, 0.4988, 0.5977], ["C", 0.4981, 0.8312, 0.5958], ["C", 0.4994, 0.3324, 0.5964], ["C", 0.6669, 0.6661, 0.5965], ["C", 0.8332, 0.9999, 0.5959], ["C", 0.6663, 0.1662, 0.5976], ["C", 0.8325, 0.4999, 0.5969], ["C", 0.9988, 0.8335, 0.5969], ["C", 0.9992, 0.3319, 0.5962], ["Si", 0.1663, 0.6666, 0.5542], ["Si", 0.3331, 0.9997, 0.5551], ["Si", 0.1666, 0.1664, 0.5543], ["Si", 0.3333, 0.4998, 0.5548], ["Si", 0.4993, 0.8328, 0.5542], ["Si", 0.4999, 0.3331, 0.5545], ["Si", 0.6668, 0.6663, 0.5545], ["Si", 0.8334, 0.0001, 0.5541], ["Si", 0.6665, 0.1666, 0.5549], ["Si", 0.833, 0.5001, 0.5546], ["Si", 0.9996, 0.8332, 0.5546], ["Si", 0.9997, 0.3329, 0.5542], ["C", 0.1667, 0.5, 0.5404], ["C", 0.3333, 0.8333, 0.5404], ["C", 0.1667, 1.0, 0.5404], ["C", 0.3333, 0.3333, 0.5404], ["C", 0.5, 0.6667, 0.5404], ["C", 0.5, 0.1667, 0.5404], ["C", 0.6667, 0.5, 0.5404], ["C", 0.8333, 0.8333, 0.5404], ["C", 0.6667, 1.0, 0.5404], ["C", 0.8333, 0.3333, 0.5404], ["C", 0.0, 0.6667, 0.5404], ["C", 0.0, 0.1667, 0.5404], ["Si", 0.1667, 0.5, 0.4982], ["Si", 0.3333, 0.8333, 0.4982], ["Si", 0.1667, 1.0, 0.4982], ["Si", 0.3333, 0.3333, 0.4982], ["Si", 0.5, 0.6667, 0.4982], ["Si", 0.5, 0.1667, 0.4982], ["Si", 0.6667, 0.5, 0.4982], ["Si", 0.8333, 0.8333, 0.4982], ["Si", 0.6667, 1.0, 0.4982], ["Si", 0.8333, 0.3333, 0.4982], ["Si", 0.0, 0.6667, 0.4982], ["Si", 0.0, 0.1667, 0.4982], ["C", 0.1667, 0.6667, 0.4842], ["C", 0.3333, 0.0, 0.4842], ["C", 0.1667, 0.1667, 0.4842], ["C", 0.3333, 0.5, 0.4842], ["C", 0.5, 0.8333, 0.4842], ["C", 0.5, 0.3333, 0.4842], ["C", 0.6667, 0.6667, 0.4842], ["C", 0.8333, 0.0, 0.4842], ["C", 0.6667, 0.1667, 0.4842], ["C", 0.8333, 0.5, 0.4842], ["C", 0.0, 0.8333, 0.4842], ["C", 0.0, 0.3333, 0.4842], ["Si", 0.1667, 0.6667, 0.4421], ["Si", 0.3333, 0.0, 0.4421], ["Si", 0.1667, 0.1667, 0.4421], ["Si", 0.3333, 0.5, 0.4421], ["Si", 0.5, 0.8333, 0.4421], ["Si", 0.5, 0.3333, 0.4421], ["Si", 0.6667, 0.6667, 0.4421], ["Si", 0.8333, 0.0, 0.4421], ["Si", 0.6667, 0.1667, 0.4421], ["Si", 0.8333, 0.5, 0.4421], ["Si", 0.0, 0.8333, 0.4421], ["Si", 0.0, 0.3333, 0.4421], ["C", 1.0, 0.5, 0.4283], ["C", 0.1667, 0.8333, 0.4283], ["C", 0.0, 0.0, 0.4283], ["C", 0.1667, 0.3333, 0.4283], ["C", 0.3333, 0.6667, 0.4283], ["C", 0.3333, 0.1667, 0.4283], ["C", 0.5, 0.5, 0.4283], ["C", 0.6667, 0.8333, 0.4283], ["C", 0.5, 1.0, 0.4283], ["C", 0.6667, 0.3333, 0.4283], ["C", 0.8333, 0.6667, 0.4283], ["C", 0.8333, 0.1667, 0.4283], ["Si", 1.0, 0.5, 0.3861], ["Si", 0.1667, 0.8333, 0.3861], ["Si", 0.0, 0.0, 0.3861], ["Si", 0.1667, 0.3333, 0.3861], ["Si", 0.3333, 0.6667, 0.3861], ["Si", 0.3333, 0.1667, 0.3861], ["Si", 0.5, 0.5, 0.3861], ["Si", 0.6667, 0.8333, 0.3861], ["Si", 0.5, 1.0, 0.3861], ["Si", 0.6667, 0.3333, 0.3861], ["Si", 0.8333, 0.6667, 0.3861], ["Si", 0.8333, 0.1667, 0.3861], ["C", 0.1667, 0.6667, 0.372], ["C", 0.3333, 0.0, 0.372], ["C", 0.1667, 0.1667, 0.372], ["C", 0.3333, 0.5, 0.372], ["C", 0.5, 0.8333, 0.372], ["C", 0.5, 0.3333, 0.372], ["C", 0.6667, 0.6667, 0.372], ["C", 0.8333, 0.0, 0.372], ["C", 0.6667, 0.1667, 0.372], ["C", 0.8333, 0.5, 0.372], ["C", 0.0, 0.8333, 0.372], ["C", 0.0, 0.3333, 0.372], ["H", 0.1667, 0.6667, 0.3482], ["H", 0.3333, 0.0, 0.3482], ["H", 0.1667, 0.1667, 0.3482], ["H", 0.3333, 0.5, 0.3482], ["H", 0.5, 0.8333, 0.3482], ["H", 0.5, 0.3333, 0.3482], ["H", 0.6667, 0.6667, 0.3482], ["H", 0.8333, 0.0, 0.3482], ["H", 0.6667, 0.1667, 0.3482], ["H", 0.8333, 0.5, 0.3482], ["H", 0.0, 0.8333, 0.3482], ["H", 0.0, 0.3333, 0.3482], ["Si", 0.0023, 0.4984, 0.0001], ["Si", 0.1661, 0.8358, 0.9992], ["Si", 0.0015, 0.0007, 0.0002], ["Si", 0.1668, 0.333, 0.9998], ["Si", 0.3331, 0.6678, 1.0], ["Si", 0.3339, 0.1692, 0.9996], ["Si", 0.5008, 0.5008, 0.9997], ["Si", 0.6685, 0.8349, 0.9999], ["Si", 0.4983, 0.0014, 1.0], ["Si", 0.6657, 0.3323, 0.9997], ["Si", 0.8362, 0.6661, 0.0011], ["Si", 0.8327, 0.1671, 0.9997], ["C", 0.1664, 0.6689, 0.0132], ["C", 0.3322, 0.0012, 0.0134], ["C", 0.1677, 0.1671, 0.0137], ["C", 0.334, 0.5001, 0.0136], ["C", 0.5007, 0.8358, 0.0138], ["C", 0.4998, 0.3342, 0.0135], ["C", 0.6681, 0.6663, 0.0137], ["C", 0.8353, 0.0004, 0.0136], ["C", 0.6647, 0.1658, 0.0141], ["C", 0.8342, 0.4985, 0.014], ["C", 0.0006, 0.8343, 0.0141], ["C", 0.0019, 0.3335, 0.0143], ["Si", 0.1666, 0.6672, 0.0557], ["Si", 0.333, 0.0001, 0.0558], ["Si", 0.1668, 0.1668, 0.0559], ["Si", 0.3333, 0.4998, 0.0558], ["Si", 0.5003, 0.8342, 0.0558], ["Si", 0.4998, 0.3334, 0.0558], ["Si", 0.6668, 0.6664, 0.0559], ["Si", 0.8337, 1.0, 0.0558], ["Si", 0.6662, 0.1663, 0.0559], ["Si", 0.8333, 0.4993, 0.056], ["Si", 0.0001, 0.8335, 0.0562], ["Si", 0.0004, 0.3333, 0.056], ["C", 0.1667, 0.5, 0.07], ["C", 0.3333, 0.8333, 0.07], ["C", 0.1667, 1.0, 0.07], ["C", 0.3333, 0.3333, 0.07], ["C", 0.5, 0.6667, 0.07], ["C", 0.5, 0.1667, 0.07], ["C", 0.6667, 0.5, 0.07], ["C", 0.8333, 0.8333, 0.07], ["C", 0.6667, 1.0, 0.07], ["C", 0.8333, 0.3333, 0.07], ["C", 0.0, 0.6667, 0.07], ["C", 0.0, 0.1667, 0.07], ["Si", 0.1667, 0.5, 0.1122], ["Si", 0.3333, 0.8333, 0.1122], ["Si", 0.1667, 1.0, 0.1122], ["Si", 0.3333, 0.3333, 0.1122], ["Si", 0.5, 0.6667, 0.1122], ["Si", 0.5, 0.1667, 0.1122], ["Si", 0.6667, 0.5, 0.1122], ["Si", 0.8333, 0.8333, 0.1122], ["Si", 0.6667, 1.0, 0.1122], ["Si", 0.8333, 0.3333, 0.1122], ["Si", 0.0, 0.6667, 0.1122], ["Si", 0.0, 0.1667, 0.1122], ["C", 0.1667, 0.6667, 0.1262], ["C", 0.3333, 0.0, 0.1262], ["C", 0.1667, 0.1667, 0.1262], ["C", 0.3333, 0.5, 0.1262], ["C", 0.5, 0.8333, 0.1262], ["C", 0.5, 0.3333, 0.1262], ["C", 0.6667, 0.6667, 0.1262], ["C", 0.8333, 0.0, 0.1262], ["C", 0.6667, 0.1667, 0.1262], ["C", 0.8333, 0.5, 0.1262], ["C", 0.0, 0.8333, 0.1262], ["C", 0.0, 0.3333, 0.1262], ["Si", 0.1667, 0.6667, 0.1683], ["Si", 0.3333, 0.0, 0.1683], ["Si", 0.1667, 0.1667, 0.1683], ["Si", 0.3333, 0.5, 0.1683], ["Si", 0.5, 0.8333, 0.1683], ["Si", 0.5, 0.3333, 0.1683], ["Si", 0.6667, 0.6667, 0.1683], ["Si", 0.8333, 0.0, 0.1683], ["Si", 0.6667, 0.1667, 0.1683], ["Si", 0.8333, 0.5, 0.1683], ["Si", 0.0, 0.8333, 0.1683], ["Si", 0.0, 0.3333, 0.1683], ["C", 1.0, 0.5, 0.1822], ["C", 0.1667, 0.8333, 0.1822], ["C", 0.0, 0.0, 0.1822], ["C", 0.1667, 0.3333, 0.1822], ["C", 0.3333, 0.6667, 0.1822], ["C", 0.3333, 0.1667, 0.1822], ["C", 0.5, 0.5, 0.1822], ["C", 0.6667, 0.8333, 0.1822], ["C", 0.5, 1.0, 0.1822], ["C", 0.6667, 0.3333, 0.1822], ["C", 0.8333, 0.6667, 0.1822], ["C", 0.8333, 0.1667, 0.1822], ["Si", 1.0, 0.5, 0.2243], ["Si", 0.1667, 0.8333, 0.2243], ["Si", 0.0, 0.0, 0.2243], ["Si", 0.1667, 0.3333, 0.2243], ["Si", 0.3333, 0.6667, 0.2243], ["Si", 0.3333, 0.1667, 0.2243], ["Si", 0.5, 0.5, 0.2243], ["Si", 0.6667, 0.8333, 0.2243], ["Si", 0.5, 1.0, 0.2243], ["Si", 0.6667, 0.3333, 0.2243], ["Si", 0.8333, 0.6667, 0.2243], ["Si", 0.8333, 0.1667, 0.2243], ["C", 0.1667, 0.6667, 0.2384], ["C", 0.3333, 0.0, 0.2384], ["C", 0.1667, 0.1667, 0.2384], ["C", 0.3333, 0.5, 0.2384], ["C", 0.5, 0.8333, 0.2384], ["C", 0.5, 0.3333, 0.2384], ["C", 0.6667, 0.6667, 0.2384], ["C", 0.8333, 0.0, 0.2384], ["C", 0.6667, 0.1667, 0.2384], ["C", 0.8333, 0.5, 0.2384], ["C", 0.0, 0.8333, 0.2384], ["C", 0.0, 0.3333, 0.2384], ["H", 0.1667, 0.6667, 0.2622], ["H", 0.3333, 0.0, 0.2622], ["H", 0.1667, 0.1667, 0.2622], ["H", 0.3333, 0.5, 0.2622], ["H", 0.5, 0.8333, 0.2622], ["H", 0.5, 0.3333, 0.2622], ["H", 0.6667, 0.6667, 0.2622], ["H", 0.8333, 0.0, 0.2622], ["H", 0.6667, 0.1667, 0.2622], ["H", 0.8333, 0.5, 0.2622], ["H", 0.0, 0.8333, 0.2622], ["H", 0.0, 0.3333, 0.2622], ["Ga", 0.4861, 0.8335, 0.6716], ["O", 0.8451, 0.3416, 0.693], ["Ga", 0.5446, 0.381, 0.9363], ["O", 0.1565, 0.6124, 0.7537], ["Ga", 0.3201, 0.3589, 0.7672], ["O", 0.1628, 0.1766, 0.7543], ["O", 0.347, 0.535, 0.8549], ["O", 0.8382, 0.5166, 0.8657], ["O", 0.4802, 0.6883, 0.9084], ["O", 0.658, 0.6541, 0.8666], ["O", 0.5225, 0.8569, 0.8551], ["O", 0.9999, 0.0073, 0.6473], ["Ga", 0.8464, 0.0249, 0.904], ["O", 0.4212, 0.3729, 0.903], ["O", 0.0032, 0.6434, 0.6945], ["Ga", 0.9837, 0.3027, 0.9394], ["Ga", 0.6643, 0.6733, 0.6714], ["Ga", 0.5673, 0.1943, 0.8279], ["O", 0.148, 0.3153, 0.6472], ["Ga", 0.6806, 0.8264, 0.8479], ["O", 0.3257, 0.8272, 0.6944], ["O", 0.9884, 0.3363, 0.7499], ["O", 0.2279, 0.0666, 0.9118], ["O", 0.7107, 0.7505, 0.8126], ["O", 0.6976, 0.5965, 0.7667], ["Ga", 0.3689, 0.1929, 0.8839], ["O", 0.6636, 0.3444, 0.6478], ["Ga", 0.324, 0.9977, 0.9406], ["O", 0.3059, 0.0025, 0.7438], ["O", 0.4261, 0.0916, 0.8567], ["O", 0.5536, 0.2239, 0.9059], ["N", 0.9917, 0.6123, 0.8017], ["Ga", 0.7391, 0.3401, 0.8865], ["Ga", 0.8503, 0.9199, 0.7881], ["O", 0.1644, 0.8548, 0.962], ["O", 0.9314, 0.3396, 0.8182], ["Ga", 0.1713, 0.1713, 0.6732], ["N", 0.5144, 0.6912, 0.6944], ["O", 0.0011, 0.4909, 0.9633], ["O", 0.5295, 0.0936, 0.7931], ["Ga", 0.9947, 0.1738, 0.7384], ["O", 0.5162, 0.5003, 0.6475], ["O", 0.2059, 0.9773, 0.8042], ["O", 0.3311, 0.1864, 0.6471], ["Ga", 0.8622, 0.4676, 0.8278], ["O", 0.6411, 0.1527, 0.7419], ["N", 0.8166, 0.8387, 0.6954], ["Ga", 0.4789, 0.1501, 0.7582], ["O", 0.0032, 0.1733, 0.6955], ["O", 0.3375, 0.6683, 0.9642], ["O", 0.4803, 0.3197, 0.7522], ["Ga", 0.4743, 0.5513, 0.8859], ["O", 0.1579, 0.3192, 0.963], ["Ga", 0.6261, 0.5476, 0.8048], ["O", 0.6636, 0.8253, 0.9639], ["O", 0.0168, 0.9986, 0.9628], ["Ga", 0.8267, 0.4998, 0.6712], ["O", 0.3239, 0.6766, 0.6468], ["Ga", 0.9796, 0.8218, 0.6778], ["Ga", 0.9066, 0.6634, 0.7692], ["Ga", 0.8572, 0.1455, 0.8316], ["O", 0.0074, 0.7266, 0.9095], ["O", 0.8528, 0.8485, 0.9106], ["O", 0.9981, 0.4905, 0.6464], ["O", 0.3451, 0.9079, 0.9049], ["Ga", 0.6676, 0.1679, 0.7006], ["Ga", 0.6693, 0.1579, 0.9428], ["Ga", 0.0674, 0.4609, 0.7857], ["O", 0.5031, 0.5056, 0.9621], ["O", 0.7197, 0.5169, 0.9157], ["O", 0.8165, 0.0123, 0.7509], ["O", 0.5047, 0.9846, 0.6472], ["Ga", 0.167, 0.827, 0.8851], ["O", 0.6555, 0.4795, 0.6964], ["Ga", 0.3533, 0.682, 0.762], ["Ga", 0.0097, 0.4967, 0.725], ["Ga", 0.1238, 0.7864, 0.8212], ["O", 0.3332, 0.1722, 0.9619], ["O", 0.4927, 0.1676, 0.6944], ["O", 0.7093, 0.2014, 0.8545], ["Ga", 0.8333, 0.9993, 0.6712], ["O", 0.7284, 0.0046, 0.805], ["O", 0.8494, 0.1636, 0.6473], ["Ga", 0.0018, 0.3308, 0.6702], ["O", 0.67, 0.8395, 0.6453], ["Ga", 0.5223, 0.0002, 0.8819], ["O", 0.0662, 0.8717, 0.8545], ["O", 0.3584, 0.5194, 0.745], ["Ga", 0.3173, 0.9927, 0.7013], ["N", 0.6643, 0.3333, 0.961], ["O", 0.3305, 0.3335, 0.6935], ["O", 0.3205, 0.6885, 0.8016], ["Ga", 0.4919, 0.3301, 0.6723], ["O", 0.1438, 0.8107, 0.6473], ["O", 0.206, 0.7361, 0.8531], ["Ga", 0.6493, 0.025, 0.7704], ["O", 0.8224, 0.0043, 0.8618], ["O", 0.1502, 0.996, 0.6922], ["Ga", 0.8449, 0.4913, 0.9436], ["Ga", 0.498, 0.6823, 0.9471], ["O", 0.2543, 0.2181, 0.8511], ["O", 0.6702, 0.9962, 0.6943], ["Ga", 0.1705, 0.6756, 0.6713], ["Ga", 0.3436, 0.5123, 0.7026], ["O", 0.6653, 0.3957, 0.817], ["Ga", 0.3523, 0.7049, 0.8409], ["N", 0.8275, 0.1707, 0.9627], ["N", 0.0238, 0.1928, 0.9116], ["O", 0.4891, 0.0165, 0.9623], ["Ga", 0.1482, 0.1646, 0.9368], ["O", 0.9888, 0.0733, 0.8142], ["O", 0.8527, 0.5038, 0.7438], ["O", 0.8588, 0.6655, 0.9643], ["O", 0.432, 0.4202, 0.8036], ["O", 0.1828, 0.3784, 0.796], ["Ga", 0.28, 0.3799, 0.8297], ["Ga", 0.122, 0.0432, 0.8337], ["Ga", 0.1487, 0.994, 0.7639], ["Ga", 0.9702, 0.8296, 0.9404], ["O", 0.1515, 0.4962, 0.6944], ["O", 0.8665, 0.3641, 0.9159], ["N", 0.8315, 0.6663, 0.6508], ["Ga", 0.6605, 0.4618, 0.7373], ["Ga", 0.6692, 0.8431, 0.7215], ["O", 0.5368, 0.8381, 0.7528], ["Ga", 0.8196, 0.6709, 0.8891], ["O", 0.6709, 0.0439, 0.9092], ["N", 0.9581, 0.8549, 0.7656]]}, "definitions": "The barrier for holes is the channel's valence edge less the insulator's, and that for electrons is the insulator's conduction edge less the channel's. By our own rule, the glass's valence edge passes over one filled level for every 20 anions, which in oxides usually puts it 0.2 to 0.7 eV under the highest, and with nitrogen can put it further. Its conduction edge passes over up to as many empty levels that are spread over fewer than ten atoms.", "run_times": ["r²SCAN and HSE06 on the channel's crystal (8 atoms): 8 s on 16 vCPUs (Intel Xeon).", "melt, quench and vibrations of the glass with PET-MAD, 6 runs (124 atoms): 2,705 to 3,780 s each on 4 vCPUs (AMD EPYC).", "r²SCAN relaxation of the glass in the DFT code, 6 runs (124 atoms): 162 to 2,187 s each on 16 vCPUs (AMD EPYC, Intel Xeon).", "levels of the glass in the DFT code, once with HSE06 and twice with dielectric-dependent PBE0, 6 runs (124 atoms): 413 to 1,172 s each on 16 vCPUs (AMD EPYC, Intel Xeon).", "melt and quench of the insulator on the channel with PET-MAD, 10 runs (296 atoms): 1,343 to 1,649 s each on 16 vCPUs (AMD EPYC).", "r²SCAN relaxation of the stack in the DFT code, 10 runs (392 atoms): 170 to 544 s each on 16 vCPUs (Intel Xeon)."]}